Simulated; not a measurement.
{"formula": "KNbO(SeO3)2", "space_group": "Cmc2_1", "property": "electric field gradients and quadrupole couplings", "method": {"name": "r²SCAN+rVV10", "program": "dft", "known_error": "In our tests on 74 crystals, 83 quadrupole couplings of various elements lay typically 10% from the measured ones, and within 25% four times in five, though small ones can be far off."}, "notes": ["The gradients are for atoms at rest. Vzz is the tensor's principal value of largest size. A coupling is the size of eQVzz/h, for the isotope's tabulated quadrupole moment Q (Stone, IAEA, INDC(NDS)-0833, 2021). A site's number counts its element's sites in the structure's order.", "The remaining notes are on the crystal's structure and ground state.", "In a wide-gap oxide of Ti, V, Nb, Ta, Mo or W, the gap in r²SCAN+rVV10 is typically 0 to 15% below the measured edge of absorption, by our tests."], "structure": {"cell": {"a": 10.806, "b": 8.086, "c": 7.403}, "sites": [["K", "4a", 0, 0.0443, 0], ["Nb", "4a", 0, 0.484, 0.4443], ["Se", "8b", 0.2148, 0.257, 0.7208], ["O", "4a", 0, 0.4145, 0.211], ["O", "8b", 0.1287, 0.3295, 0.5354], ["O", "8b", 0.1291, 0.3419, 0.8997], ["O", "8b", 0.1664, 0.0648, 0.7305]], "relaxed_in": "r²SCAN+rVV10", "starting_structure": "a guess, made by putting other elements into another crystal's structure, and relaxing or resizing it with learned potentials"}, "values": {"sites": {"K": {"Vzz_1e21_V_per_m2": 4.01, "asymmetry": 0.11, "isotope": "39K", "quadrupole_coupling_size_MHz": 5.85, "highest_NQR_line_MHz": 2.93}, "Nb": {"Vzz_1e21_V_per_m2": -7.28, "asymmetry": 0.14, "Vzz_axis": "at 23° to its shortest bond (to O)", "isotope": "93Nb", "quadrupole_coupling_size_MHz": 56.3, "highest_NQR_line_MHz": 9.37}, "Se": {"Vzz_1e21_V_per_m2": -40.0, "asymmetry": 0.37}, "O1": {"Vzz_1e21_V_per_m2": -1.43, "asymmetry": 0.37, "isotope": "17O", "quadrupole_coupling_size_MHz": 0.885, "highest_NQR_line_MHz": 0.259}, "O2": {"Vzz_1e21_V_per_m2": 12.4, "asymmetry": 0.24, "isotope": "17O", "quadrupole_coupling_size_MHz": 7.7, "highest_NQR_line_MHz": 2.28}, "O3": {"Vzz_1e21_V_per_m2": 13.4, "asymmetry": 0.18, "isotope": "17O", "quadrupole_coupling_size_MHz": 8.29, "highest_NQR_line_MHz": 2.47}, "O4": {"Vzz_1e21_V_per_m2": 13.5, "asymmetry": 0.12, "isotope": "17O", "quadrupole_coupling_size_MHz": 8.39, "highest_NQR_line_MHz": 2.51}}}, "ground_state": {"method": "r²SCAN+rVV10", "program": "dft", "energy_above_hull_meV_per_atom": 0, "magnetic_order": "none"}, "notes_on_the_results": {"notes": ["Among the atoms of Nb, Vzz lies along 2 different directions.", "By Löwdin's projections, Nb's d orbitals hold 3.02 electrons, and dxy + dx²−y² − (dxz + dyz)/2 − dz² is −0.07, with z along the axis of Vzz. These counts move charge from anions to cations, so they compare only between sites with like neighbours, and to about 0.03 electron. A positive imbalance makes Vzz more positive, but uneven p orbitals, which aren't counted, often outweigh it."]}, "run_times": {"this_property": ["r²SCAN+rVV10 single point with electric field gradients (22 atoms, 128 k-points): 19 s on 16 vCPUs (Intel Xeon).", "r²SCAN+rVV10 single point (22 atoms, 128 k-points): 13 s on 16 vCPUs (AMD EPYC).", "Together these used 8.5 vCPU-minutes."]}}